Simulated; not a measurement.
{"formula": "Hf3GeO8", "space_group": "I-42m", "property": "vacancy", "of": {"defect": "O vacancy", "site": ["O", "8i", 0.2148, 0.2148, 0.4113], "charge": 0}, "method": {"name": "r²SCAN supercell, relaxed in a fixed cell", "program": "dft", "known_error": "In 25 pure metals the vacancy's energy was 0.3 eV from the measured one on average and up to 1.1 eV off, and O's in twelve oxides 0.8 eV and up to 1.9; no alloy or metallic compound was checked, and of magnetic compounds only two oxides, whose O vacancies were 0.3 and 0.9 eV too high."}, "notes": ["It is in a supercell of 96 atoms that repeats every 10.0 Å.", "In the compound the chemical potential of O is at most its element's, and wherever it is lower, the vacancy costs less by as much.", "Only the neutral defect was calculated, though in a crystal with a gap a charged one may cost less.", "An element's sites are numbered in the order in which the structure lists them.", "The values leave out spin–orbit coupling.", "The remaining notes are on the crystal's structure and ground state.", "The gap in r²SCAN is typically 20 to 30% too narrow, by our tests."], "structure": {"cell": {"a": 4.984, "c": 10.442}, "sites": [["Hf", "2a", 0, 0, 0], ["Hf", "4d", 0, 0.5, 0.25], ["Ge", "2b", 0, 0, 0.5], ["O", "8i", 0.1966, 0.1966, 0.1599], ["O", "8i", 0.2148, 0.2148, 0.4113]], "relaxed_in": "r²SCAN", "starting_structure": "a calculated one from the Materials Project"}, "values": {"formation_energy_with_its_atom_put_in_its_element_eV": 4.41, "the_same_with_no_atom_moved_eV": 5.42, "element_as": "O₂ molecules", "change_of_net_moment_muB": 0.0}, "ground_state": {"method": "r²SCAN", "program": "dft", "energy_above_hull_meV_per_atom": 12, "magnetic_order": "none"}, "notes_on_the_results": {"notes": ["Of the sites that DFT relaxed, the cheapest is O2.", "Relaxing moves the nearest atom, Ge, by 0.27 Å inwards.", "The crystal's gap in r²SCAN is 5.22 eV, and the vacancy leaves 2.0 electrons in it, about 1.2 eV above the valence band.", "A learned potential (PET-OMat) gave DFT its first guess, and found no other low minimum by pushing the atoms around this vacancy. A further site was relaxed only with that potential, which puts O1 higher, though it can misrank them."]}, "run_times": {"this_property": ["The learned potential PET-OMat, relaxations of a supercell with a vacancy (95 atoms, 2 defect positions): 50 s on 16 vCPUs (Intel Xeon).", "r²SCAN relaxation in a fixed cell, 2 runs (9 k-points): 74 s (96 atoms, 5 steps) and 88 s (95 atoms, 8 steps) on 16 vCPUs (AMD EPYC).", "r²SCAN single point, 3 runs (95 atoms): from 53 s (16 k-points) to 97 s (9 k-points, spin-polarised) on 16 vCPUs (AMD EPYC), summing to 3.9 min.", "r²SCAN single point, 3 runs: from 5 s (12 atoms, 72 k-points) to 1.9 min (95 atoms, 9 k-points) on 4 vCPUs, summing to 2.2 min.", "Together these used 2.1 vCPU-hours.", "Its runs, timed or not, include those on the perfect crystal, but not any shared ones behind its element's energy."]}}